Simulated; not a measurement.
{"formula": "SrAg2SnSe3S", "space_group": "P1", "property": "Pockels effect", "method": {"name": "r²SCAN perturbation theory for χ⁽²⁾, the Raman tensors and the Born charges, and r²SCAN+rVV10 finite displacements for the vibrations at Γ, in a clamped cell at 0 K and at low optical frequency", "program": "The DFT code, with our own scripts for combining those by Veithen, Gonze and Ghosez's formula", "known_error": "The error of these figures isn't known, since our tests against measurement counted no such run."}, "notes": ["Where a cation has a lone pair, as Pb, Bi and Sn can, r²SCAN can greatly overstate the polar distortion, as it did in PbTiO₃ and Sn₂P₂S₆.", "The values leave out spin–orbit coupling.", "The remaining notes are on the crystal's structure and ground state.", "r²SCAN+rVV10 puts Cu's and Ag's filled d levels too high, so such a compound's gap is typically 0.6 to 1.1 eV too narrow, and can close."], "caution": "Some of these results are doubtful; see the notes after them.", "values": {"largest_r_pm_per_V": null, "largest_n3r_pm_per_V": null, "largest_n3r_over_the_permittivity_along_the_field_pm_per_V": null}, "structure": {"cell": {"a": 6.435, "b": 6.463, "c": 6.484, "alpha": 104.26, "beta": 111.33, "gamma": 113.18}, "sites": [["Ag", "1a", 0, 0, 0], ["Ag", "1a", 0.0037, 0.6145, 0.647], ["Sr", "1a", 0.5048, 0.8215, 0.3325], ["Sn", "1a", 0.4916, 0.3194, 0.8288], ["Se", "1a", 0.4995, 0.9376, 0.854], ["Se", "1a", 0.5004, 0.3449, 0.4483], ["Se", "1a", 0.9067, 0.7069, 0.2103], ["S", "1a", 0.1046, 0.2967, 0.8168]], "relaxed_in": "r²SCAN+rVV10", "starting_structure": "a calculated one from the Open Quantum Materials Database"}, "ground_state": {"method": "r²SCAN+rVV10", "program": "dft", "energy_above_hull_meV_per_atom": 19, "magnetic_order": "none"}, "notes_on_the_results": {"notes": ["This run failed a check, so its figures are only in these notes, as calculated, and aren't given as values. In r²SCAN+rVV10 the gap is only 0.25 eV, under our limit of 0.3 eV, below which a response of third order may be far off. In r²SCAN+rVV10 the least direct gap is only 0.66 eV, under our limit of 0.7 eV, below which a response of third order depends strongly on the gap, and may not be converged.", "The electrons' response keeps r²SCAN's own gap, which is about 0.3 eV on its k-mesh, though a mesh can miss the band edges. The cell is clamped, as above its acoustic resonances, so the part that a piezoelectric strain adds is left out.", "r in pm/V, with its electrons' and its ions' parts in brackets, and x along a and y in the plane of a and b: r₃₂ = −3.15 (−0.73, −2.43), r₄₃ = −2.75 (−0.55, −2.20), r₆₂ = −2.42 (−0.98, −1.44), r₁₁ = +2.36 (+0.63, +1.74), r₅₃ = −2.03 (−0.98, −1.05), r₂₁ = −1.97 (−0.89, −1.09), and the other independent entries are smaller.", "The largest coefficient for any polarisation of the light and direction of the field is 5.23 pm/V, for light polarised at θ = 36° from z and φ = −127° from x, and a field at θ = 41° from z and φ = −116° from x. The clamped permittivity along that field is 14.9.", "Of that coefficient, taken as positive, the electrons give +1.67 pm/V and the ions +3.56. The ions' largest parts come from the vibrations at 80 cm⁻¹ (+1.48 pm/V, with its kinetic energy 70% on Ag and 22% on Se), 108 cm⁻¹ (+0.81 pm/V, with 40% on Se, 24% on Sn and 23% on Ag) and 55 cm⁻¹ (+0.79 pm/V, with 50% on Ag, 21% on Sr, 14% on Se and 13% on Sn).", "The electrons' refractive index n at low frequency is 2.489 for light polarised at θ = 49° from z and φ = 147° from x; 2.746 at θ = 41° from z and φ = −24° from x; 2.857 at θ = 86° from z and φ = −119° from x (x lies along a, and z is normal to a and b). A field E changes the refractive index n by −n³rE/2.", "The product n³r reaches 105 pm/V, for about the same light and field as r.", "The ratio of n³r to the clamped permittivity along the field reaches 7.53 pm/V, for light polarised at θ = 43° from z and φ = −112° from x, and a field at θ = 43° from z and φ = −152° from x. There n is 2.759, the clamped permittivity is 13.2, and r is 4.73 pm/V, of which the electrons give +1.60 pm/V and the ions +3.13. The ions' largest parts come from the vibrations at 80 cm⁻¹ (+0.77 pm/V, with its kinetic energy 70% on Ag and 22% on Se) and 40 cm⁻¹ (+0.76 pm/V, with 55% on Ag, 24% on Se and 15% on Sr)."]}, "run_times": {"this_property": ["r²SCAN DFPT Raman tensors and χ⁽²⁾ with their ground state (8 atoms, 4×4×4 k-mesh, 9×9×9 k-mesh for the density and further k-points of its own for the field's response): 30 min on 16 vCPUs (Intel Xeon).", "r²SCAN+rVV10 finite-difference Γ-point phonons with their ground state (8 atoms, 6×6×6 k-mesh): 10 min on 16 vCPUs (Intel Xeon).", "r²SCAN DFPT permittivity and Born charges with their ground state (8 atoms, 6×6×6 k-mesh, further k-points of its own for the field's response): 3.5 min on 16 vCPUs (Intel Xeon).", "Together these used 12 vCPU-hours."]}}